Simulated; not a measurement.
{"formula": "Ag2Au4Zn", "space_group": "Cmmm", "property": "electric field gradients and quadrupole couplings", "method": {"name": "r²SCAN", "program": "our DFT code", "known_error": "These runs use's own PAW data, which differ from the ground state's."}, "notes": ["The gradients are for atoms at rest. Vzz is the tensor's principal value of largest size. A coupling is the size of eQVzz/h, for the isotope's tabulated quadrupole moment Q (Stone, IAEA, INDC(NDS)-0833, 2021). A site's number counts its element's sites in the structure's order.", "Spin–orbit coupling is left out, which can move the gradients at and beside Au. In our tests it moved some heavy elements' by next to nothing, and Bi's in Bi₂Se₃ by over half."], "caution": "Some of these results are doubtful; see the notes after them.", "structure": {"cell": {"a": 2.898, "b": 28.995, "c": 2.868}, "sites": [["Ag", "4i", 0, 0.2087, 0], ["Au", "4i", 0, 0.0621, 0], ["Au", "4j", 0, 0.3625, 0.5], ["Zn", "2c", 0.5, 0, 0.5]], "relaxed_in": "r²SCAN", "starting_structure": "a calculated one from the Alexandria database"}, "values": {"sites": {"Ag": {"Vzz_1e21_V_per_m2": -1.79, "asymmetry": 0.88}, "Au1": {"Vzz_1e21_V_per_m2": 5.33, "asymmetry": 0.35, "Vzz_axis": "along b", "isotope": "197Au", "quadrupole_coupling_size_MHz": 70.4, "highest_NQR_line_MHz": 35.9}, "Au2": {"Vzz_1e21_V_per_m2": 3.67, "asymmetry": 0.75, "Vzz_axis": "along b", "isotope": "197Au", "quadrupole_coupling_size_MHz": 48.5, "highest_NQR_line_MHz": 26.4}, "Zn": {"Vzz_1e21_V_per_m2": -1.98, "asymmetry": 0.01, "isotope": "67Zn", "quadrupole_coupling_size_MHz": 5.84, "highest_NQR_line_MHz": 1.75}}}, "ground_state": {"method": "r²SCAN", "program": "our DFT code", "energy_above_hull_meV_per_atom": 60, "magnetic_order": "none"}, "repeats": [{"of": "a calculation of field gradients", "report": ["Electric field gradients at Au, by VASP in r²SCAN, for the crystal at rest. Vzz is the tensor's principal value of largest size, in 10²¹ V/m², and η its asymmetry. C_Q is the size of eQVzz/h, for ¹⁹⁷Au, which has spin 3/2 and Q = +547 mb. Every atom is held where it was in our DFT code's calculation of the field gradients.", "Au1: Vzz = +5.74 along b and η = 0.36, so ¹⁹⁷Au has C_Q = 75.9 MHz and its NQR line at 38.8 MHz. A coarser mesh of k-points changes it by 5%.", "Au2: Vzz = +4.13 along b and η = 0.72, so ¹⁹⁷Au has C_Q = 54.7 MHz and its NQR line at 29.6 MHz. A coarser mesh of k-points changes it by 8%.", "Of these sites Au1 counts, since its gradient is the largest.", "Vzz at other sites: Ag −1.73 (with η = 0.95, so of unsure sign), Zn −1.73.", "Spin–orbit coupling is left out, which can move the gradients at and beside Au.", "The number of sites follows from the structure, which the repeat holds, so it isn't checked.", "In our repeats of about 150 crystals, VASP's gradients of over 10²¹ V/m² at Os to Hg differed in size from those of our DFT code by a median 19%, and were the larger four times in five."]}], "notes_on_the_results": {"notes": ["At Au1, a coarser mesh of k-points changes the gradient by 6%.", "At Au2, a coarser mesh of k-points changes the gradient by 10%.", "By Löwdin's projections in our DFT code, Au1's d orbitals hold 9.77 electrons, and dxy + dx²−y² − (dxz + dyz)/2 − dz² is −0.01, with z along the axis of Vzz; Au2's d orbitals hold 9.79 electrons, and dxy + dx²−y² − (dxz + dyz)/2 − dz² is −0.01, with z along the axis of Vzz. These counts move charge from anions to cations, so they compare only between sites with like neighbours, and to about 0.03 electron. A positive imbalance makes Vzz more positive, but uneven p orbitals, which aren't counted, often outweigh it.", "The gradient at Au1 and Au2 is less sure than the known error says. Those of linear gold(I) were 11 to 38% too small, and those of square-planar gold(III) up to 1.9 mm/s off, most of all where the measured one is near zero.", "At Ag and Zn, a coarser mesh of k-points may change the gradient by up to a quarter, or by 0.04 × 10²¹ V/m² where it is small.", "Where the asymmetry is near 1, Vzz's sign and axis say little."]}, "run_times": {"this_property": ["Our DFT code, r²SCAN single point with electric field gradients (7 atoms, 3,136 k-points): 2.3 min on 4 vCPUs (Intel Xeon).", "Our DFT code, r²SCAN single point with electric field gradients on a coarser k-mesh as a check (7 atoms, 1,728 k-points): 27 s on 4 vCPUs (AMD EPYC).", "Our DFT code, r²SCAN single point (7 atoms, 720 k-points): 52 s on 4 vCPUs (Intel Xeon).", "Together these used 14 vCPU-minutes."]}}